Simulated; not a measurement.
{"formula": "WFe4Pd", "space_group": "F-43m", "property": "magnetic ground state among collinear orders", "method": {"name": "r²SCAN", "program": "dft", "known_error": "On metals of V to Ni other than oxides and halides in our tests, it told rightly whether a magnet has a net moment or is an antiferromagnet in 82 of 96, made strong magnets' net moments 14% too large on average, and gave moments to 13 of 22 that have no magnetic order. Its competing phases and elements may have used any of our builds. Put on one zero, their energies agreed within 0.13 meV per atom in nine of ten, but about one magnetic run in fifty ended in another state."}, "notes": ["The moments are spins alone, and a site's is that within a sphere whose radius is about 0.4 of its atom's shortest bond.", "The values with spin–orbit coupling rest on a further run, with no atom moved and the spins started along c. All the others leave it out.", "Moments that are too large can reverse the polarisation's sign, as they do in iron.", "r²SCAN puts the magnetic metals Cr, Fe and Co too low in energy beside many of their compounds, so one that has been made can seem unstable, most of all where that element is among its competing phases.", "In our tests r²SCAN made most magnetic metals' net moments too large, a few by over half. A weak moment can be several times too large, and even a large one may not be real.", "The magnetic orders were compared without spin–orbit coupling, which is strong on W, and can change which is lowest."], "caution": "Some of these results are doubtful; see the notes after them.", "structure": {"cell": {"a": 6.727}, "sites": [["W", "4a", 0, 0, 0], ["Fe", "16e", 0.6259, 0.6259, 0.6259], ["Pd", "4c", 0.25, 0.25, 0.25]], "relaxed_in": "r²SCAN", "starting_structure": "a calculated one from the Alexandria database"}, "values": {"magnetic_order": "ferrimagnetic", "kind_of_order_is_decided_in_this_method": true, "net_moment_μB_per_formula_unit": 8.45, "magnetisation_T": 1.29, "site_moments_μB": {"W": -1.08, "Fe": 2.51, "Pd": 0.11}, "spin_polarisation_at_fermi_level_percent": -33, "with_spin_orbit": {"sizes_of_spin_moments_μB": {"W": 1.06, "Fe": 2.51}, "net_spin_moment_μB_per_formula_unit": 8.51}, "without_it_on_the_same_k_points": {"sizes_of_spin_moments_μB": {"W": 1.09, "Fe": 2.52}, "net_spin_moment_μB_per_formula_unit": 8.49}, "list_of_orders": [{"order": "the ground state's order (spins opposed in none of the Fe–Fe pairs at 2.36 Å, none at 2.40 Å and all of the Fe–W pairs at 2.79 Å)", "energy_meV_per_magnetic_atom": 0}, {"order": "spins opposed in none of the Fe–Fe pairs at 2.36 Å, half at 2.40 Å and 3/4 of the Fe–W pairs at 2.79 Å (0.6 μB on W)", "energy_meV_per_magnetic_atom": 133}, {"order": "spins opposed in half of the Fe–Fe pairs at 2.36 Å and none at 2.40 Å (0.1 μB on W)", "energy_meV_per_magnetic_atom": 167}]}, "ground_state": {"method": "r²SCAN", "program": "dft", "energy_above_hull_meV_per_atom": 158}, "notes_on_the_results": {"notes": ["By their coarse meshes of k-points, the list's energies can be several meV off.", "The polarisation is averaged over about 0.1 eV, and is negative since it favours the minority spin.", "This is the lowest state found from 12 collinear starts. The list's distances and energies, per Fe, are from rougher runs with fewer k-points, on the structure relaxed from parallel spins. Some spins of a parallel start turned over by themselves, so there is no relaxed parallel state to compare with. The list leaves out further states, from +184 up."]}}